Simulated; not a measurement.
{"formula": "Sr2Mn2Cu15", "space_group": "R-3m", "property": "magnetocrystalline anisotropy and orbital moments", "method": {"name": "r²SCAN with spin–orbit coupling, in the projected form, by second variation, summed by tetrahedra", "program": "dft", "known_error": "On 20 ferromagnetic metals in our tests, given their measured structures and orders, it had the measured easy direction for 16 and the anisotropy constant within a factor of two for 10, but another order can reverse its sign. r²SCAN has no unique form for spins that can tilt. On 60 random magnets with small cells, in the DFT code but with smearing, older PAW data and coarser k-meshes, the spin–orbit part in its multicollinear form, which we trust less, differed from the projected form's by a median of 21%, and had the other sign for 6. In the projected form, second variation came within 10% of self-consistent runs for 56 of the 58 of those that had both."}, "notes": ["These values belong to the calculated collinear order, which may well not be the real one, and another order would have others.", "The anisotropy is for 0 K, and includes the dipolar energy. We haven't tested the orbital moments against measurements.", "An element's sites are numbered as they come in the structure.", "The remaining notes are on the crystal's structure and ground state.", "r²SCAN can give a metal moments that are too large, or that the real one lacks, and can choose the wrong order."], "values": {"anisotropy_constant_MJ_per_m3": 0.034, "anisotropy_energy_meV_per_magnetic_atom": 0.029, "easy_axis": "c", "direction_is_clear_of_the_k_point_error": false, "orbital_moments_μB": {"spins along c": {"Mn": 0.009, "Cu3": 0.002}, "spins along a": {"Mn": 0.009, "Cu3": 0.002}}}, "structure": {"cell": {"a": 8.652, "c": 12.688}, "sites": [["Sr", "6c", 0, 0, 0.3473], ["Mn", "6c", 0, 0, 0.0961], ["Cu", "9d", 0.5, 0, 0.5], ["Cu", "18f", 0.2888, 0, 0], ["Cu", "18h", 0.1634, 0.8366, 0.176]], "relaxed_in": "r²SCAN", "starting_structure": "a calculated one from the Alexandria database"}, "ground_state": {"method": "r²SCAN", "program": "dft", "energy_above_hull_meV_per_atom": 29, "magnetic_order": "antiferromagnetic"}, "notes_on_the_results": {"notes": ["In the calculated order, spins are opposed in all of the Mn–Mn pairs at 2.44 Å. The real crystal's pattern can be another.", "Spin–orbit coupling is added to the collinear state by second variation. In r²SCAN the spin moments within atomic spheres are Mn ±3.80 μB.", "The easy axis comes out as c. Spins at right angles to it, along a, cost 0.0289 meV per magnetic atom more, so K = 0.0337 MJ/m³, to within about 0.0277 from the k-points and how they are summed. K is too near its error, so which direction is easier isn't settled.", "In meV per magnetic atom, the energy along a less that along c is made of +0.106 from spin–orbit coupling in second variation with smearing, +0.002 from removing the smearing and −0.080 from the dipolar fields between the atoms (without a sample's shape). Half the change in each element's spin–orbit energy is Sr +0.023, Mn +0.042, Cu +0.041. That splits what two elements cause together equally between them, and would add up to the first part if second order were exact.", "Orbital moments are means over a site's atoms, projected on orthogonalised (Löwdin) atomic orbitals, in second variation, and positive where parallel to the atom's spin.", "The dipolar part is summed over the spin density of the run without spin–orbit coupling. It leaves out each atom's field on itself, taking an atom to be all the points that lie nearest to it. With touching spheres as the atoms, it would be −0.079 meV per magnetic atom, in place of −0.080.", "In its projected form, r²SCAN sees the spin density only along the direction that is being tested, so a tilt of the spins away from that direction has no exchange field.", "The finest k-mesh has 1,400 points. The directions' energies are summed on it by tetrahedra, which have no smearing but converge more slowly with the k-mesh. The density, the spin and orbital moments and the elements' shares have a Gaussian smearing of 0.1 eV. The PAW data and the cutoff, of 528 eV, are the defaults of the DFT code."]}, "run_times": {"this_property": ["r²SCAN single point (19 atoms, 175 k-points, spin-polarised): 83 s on 8 vCPUs (Intel Xeon).", "NumPy and SciPy, dipolar sum over the spin density: 15 s on 8 vCPUs (Intel Xeon).", "r²SCAN single point with force-theorem magnetic anisotropy, continued from the converged state (19 atoms, 175 k-points, 1,400-point k-mesh for the non-self-consistent bands, spin-polarised): 17 min on 8 vCPUs (Intel Xeon).", "Together these used 2.5 vCPU-hours."]}}